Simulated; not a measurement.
{"formula": "K3GdF6", "space_group": "P2_1/c", "property": "a first look at the phonon spectrum and its stability", "method": {"name": "harmonic phonons in a learned potential, starting from the crystal as relaxed in r²SCAN", "program": "the learned potential PET-OMat", "settings": {"potential": "PET-OMat"}, "run_in": "PET-OMat", "by_quantity": ["highest phonon at Γ without LO–TO splitting: PET-OMat, harmonic, on a structure that the potential relaxed and DFT didn't"], "in_general": "The potential, and not DFT, relaxes the crystal. Force constants come from moving each atom in a supercell. A potential has no electric fields or spins, so the LO–TO splitting is missing. In PET-MAD, 14 of 217 non-magnetic crystals known at room temperature have imaginary modes, and nine in ten of the stable ones' entropies lie within 8% of measured ones (CRC Handbook; Robie and Hemingway, 1995). The potential gives the forces, and no DFT is run. Our own scripts relax the crystal, and find the force constants and frequencies at the calculated wavevectors. phonopy interpolates, and the scripts sum over its modes.", "caveats": ["Dispersion: every mode's frequency in cm⁻¹ along three lines from Γ, in the reciprocal axes of the conventional cell, up to the wave that doubles the primitive cell. A point with * is interpolated. A mode with * that lies below the lowest calculated one may be the interpolation's own error."]}, "notes": ["Dispersion: every mode's frequency in cm⁻¹ along three lines from Γ, in the reciprocal axes of the conventional cell, up to the wave that doubles the primitive cell. A point with * is interpolated. A mode with * that lies below the lowest calculated one may be the interpolation's own error."], "caution": "Some of these results are doubtful; see the notes after them.", "values": {"has_no_imaginary_phonon_by_a_learned_potential": false, "lowest_optical_phonon_at_Γ_(negative_if_imaginary)_by_a_learned_potential_in_cm⁻¹": 26, "highest_phonon_at_Γ_without_the_LO_shift_by_a_learned_potential_in_cm⁻¹": 442, "lowest_phonon_among_the_waves_that_double_the_cell_(negative_if_imaginary)_by_a_learned_potential_in_cm⁻¹": -19, "most_imaginary_phonon_(negative_or_0_if_there_is_none)_by_a_learned_potential_in_cm⁻¹": -19, "top_of_the_phonon_spectrum_by_a_learned_potential_in_cm⁻¹": 448, "mean_phonon_frequency_by_a_learned_potential_in_cm⁻¹": null, "ratio_of_the_lowest_phonon_gap's_upper_edge_to_its_lower_(1_if_there_is_no_gap)_by_a_learned_potential": null, "zero-point_energy_by_a_learned_potential_in_meV_per_atom": null, "vibrational_entropy_at_298_K_by_a_learned_potential_in_J/(K·mol_of_atoms)": null, "harmonic_heat_capacity_at_298_K_by_a_learned_potential_in_J/(K·mol_of_atoms)": null}, "structure": {"cell": {"a": 6.335, "b": 6.612, "c": 10.871, "beta": 124.03}, "sites": [["K", "2a", 0, 0, 0], ["K", "4e", 0.2208, 0.0566, 0.7422], ["Gd", "2d", 0.5, 0, 0.5], ["F", "4e", 0.1645, 0.1798, 0.4474], ["F", "4e", 0.2467, 0.7296, 0.4203], ["F", "4e", 0.3984, 0.0671, 0.2728]], "relaxed_in": "r²SCAN", "starting_structure": "a calculated one from the Materials Project"}, "notes_on_the_results": {"notes": ["Harmonic phonons in the learned potential PET-OMat, which learned PBE, from moving each atom in a supercell at least 12 Å across. The potential itself relaxed the crystal, to 19.86 Å³ per atom, and every value here is for that structure, which DFT didn't relax. The potential has no electric fields, so a polar insulator's LO–TO splitting is missing, and the top of its spectrum may be too low. PET-OMat takes no spins as input, and learned mostly from parallel ones.", "Stability: there are imaginary modes at 1 of the 8 wavevectors that were calculated. The lowest mode is 19i cm⁻¹ at q = (1/2, 0, 0). It has 69% of its kinetic energy on F and 31% on K. F moves furthest. So in this potential the crystal would distort at 0 K. A potential can invent such a mode, and only DFT can settle it. The interpolation between the waves goes down to 31i cm⁻¹, which may be its own error. Here q is in the reciprocal axes of the conventional cell.", "At Γ the optical modes are at 26, 30, 38, 50, 62, 64, 66, 69, 86, 86, 88, 93, 95, 97, 97, 102, 105, 111, 118, 122, 125, 129, 134, 136, 137, 141, 143, 145, 145, 150, 151, 156, 168, 169, 178, 178, 190, 195, 198, 201, 203, 203, 207, 217, 225, 324, 329, 330, 334, 344, 345, 345, 350, 360, 369, 438 and 442 cm⁻¹. The whole spectrum's top is 448 cm⁻¹.", "On the zone's boundary, where a wave doubles the cell, the lowest mode at each point is 19i cm⁻¹ at q = (1/2, 0, 0), 22 cm⁻¹ at q = (1/2, 1/2, 1/2), 25 cm⁻¹ at q = (1/2, 0, 1/2), 28 cm⁻¹ at q = (0, 1/2, 0), 29 cm⁻¹ at q = (0, 0, 1/2), 30 cm⁻¹ at q = (1/2, 1/2, 0) and 31 cm⁻¹ at q = (0, 1/2, 1/2).", "The following don't count as values, since they need every mode to be real. With every imaginary mode, which is 0.5% of all, taken as a real one of the same size, the sums over the zone give a mean frequency of 172 cm⁻¹, a zero-point energy of 32.1 meV per atom, and at 298 K an entropy of 36.2 and a heat capacity of 23.1 J/(K·mol of atoms). The lowest gap in the spectrum runs from 240 to 324 cm⁻¹.", "Along (ζ, 0, 0), ζ = 0: 0 (×3), 26, 30, 38, 50, 62, 64, 66, 69, 86, 86, 88, 93, 95, 97, 97, 102, 105, 111, 118, 122, 125, 129, 134, 136, 137, 141, 143, 145, 145, 150, 151, 156, 168, 169, 178, 178, 190, 195, 198, 201, 203, 203, 207, 217, 225, 324, 329, 330, 334, 344, 345, 345, 350, 360, 369, 438, 442; ζ = 1/4*: 31i, 21, 21, 30, 41, 43, 45, 59, 62, 66, 69, 75, 78, 85, 90, 92, 96, 98, 104, 107, 109, 119, 120, 124, 127, 133, 137, 140, 142, 143, 147, 149, 151, 158, 158, 172, 174, 178, 184, 185, 191, 194, 196, 201, 208, 219 (×2), 234, 328, 329, 331, 335, 337, 346, 346, 359, 375, 384, 439, 444; ζ = 1/2: 19i, 32, 43, 43, 50, 50, 51, 51, 57, 63, 72, 77, 85, 86, 89, 92, 92, 97, 107, 110 (×2), 112, 120, 126, 130, 131, 136, 138, 142 (×2), 150, 150, 156, 158, 162, 171, 174, 183, 183, 185, 188, 190, 190, 201, 212, 220, 235, 238, 329, 329, 330, 338, 340, 340, 350, 350, 393, 401, 443, 444.", "Along (0, ζ, 0), ζ = 0: as above; ζ = 1/12*: 9i, 8, 9, 29, 31, 37, 50, 63, 64, 65, 70, 81, 87, 92, 93, 95, 96, 100, 105, 106, 108, 118, 123, 125, 128, 129, 136, 139, 141, 144, 145, 148, 150, 152, 157, 169, 170, 177, 179, 189, 195, 197, 197, 203, 204, 208, 217, 228, 324, 331, 331, 334, 342, 343, 346, 353, 359, 370, 438, 443; ζ = 1/4*: 22, 24, 25, 33, 38, 43, 46, 59, 62, 67, 74, 75, 85, 89, 94, 96, 96, 97, 102, 111, 113, 115, 120, 123, 127, 131, 135, 137, 145, 146, 149, 152, 152, 157, 160, 168, 169, 176, 184, 184, 192, 193, 202, 202, 202, 212, 218, 235, 326, 333, 333, 339, 340, 344, 353, 355, 363, 383, 438, 446; ζ = 1/2: 28 (×2), 37 (×2), 50 (×2), 58 (×2), 65 (×2), 73 (×2), 82 (×2), 88 (×2), 100 (×2), 105 (×2), 114 (×2), 127 (×2), 134 (×2), 137 (×2), 142 (×2), 150 (×2), 158 (×2), 166 (×2), 171 (×2), 184 (×2), 193 (×2), 198 (×2), 216 (×2), 227 (×2), 330 (×2), 337 (×2), 344 (×2), 352 (×2), 394 (×2), 441 (×2).", "Along (0, 0, ζ), ζ = 0: as above; ζ = 1/4*: 15, 18, 20, 29, 32, 43, 43, 57, 63, 71, 78, 80, 85, 90, 93, 98, 101, 104, 107, 108, 112, 113, 123, 124, 127, 131, 134 (×2), 138, 143, 149, 150, 152, 155, 158, 169, 175, 176, 182, 193, 195, 197, 202, 205 (×2), 207, 218, 223, 329, 330, 335, 339, 340, 345, 347, 351, 355, 386, 438, 442; ζ = 1/2: 29 (×2), 30 (×2), 34 (×2), 53 (×2), 65 (×2), 76 (×2), 91 (×2), 99 (×2), 104 (×2), 112 (×2), 112 (×2), 120 (×2), 126 (×2), 132 (×2), 141 (×2), 150 (×2), 154 (×2), 169 (×2), 172 (×2), 189 (×2), 201 (×2), 203 (×2), 213 (×2), 216 (×2), 330 (×2), 337 (×2), 344 (×2), 349 (×2), 383 (×2), 439 (×2)."], "on_the_method": {"caveats": ["Stability: there are imaginary modes at 1 of the 8 wavevectors that were calculated.", "F moves furthest. So in this potential the crystal would distort at 0 K. A potential can invent such a mode, and only DFT can settle it. The interpolation between the waves goes down to 31i cm⁻¹, which may be its own error.", "The following don't count as values, since they need every mode to be real. With every imaginary mode, which is 0.5% of all, taken as a real one of the same size, the sums over the zone give a mean frequency of 172 cm⁻¹, a zero-point energy of 32.1 meV per atom, and at 298 K an entropy of 36.2 and a heat capacity of 23.1 J/(K·mol of atoms)."]}}, "run_times": {"this_calculation": ["The learned potential PET-OMat, relaxation, and finite-displacement phonons in a supercell (160 atoms, 120 displacements): 62 s on 4 vCPUs (AMD EPYC).", "phonopy, phonon spectrum and thermal properties from given force constants (20 atoms): 2 s on 4 vCPUs (AMD EPYC).", "phonopy, phonon dispersion from given force constants (20 atoms): 2 s on 4 vCPUs (AMD EPYC).", "Together these used 4.4 vCPU-minutes."]}}